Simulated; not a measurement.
{"formula": "Ag2V4O11", "space_group": "C2/m", "property": "doping limits", "method": {"name": "r²SCAN supercells of the charged native defects, at one k-point, corrected for their size, and set against HSE06's band edges", "program": "VASP 6.6.1, with our DFT code for the band edges and the permittivity, and pydefect 0.10.1 for the correction", "known_error": "Where two crystals' limits differed by 0.75 eV or more, the one with the lower value had reached the higher measured carrier density in 26 of 26 p-type pairs, mostly against three oxides, and 36 of 47 n-type ones, and in wide gaps the limits can be too hopeful by 0.7 eV or more."}, "notes": ["The limits are from vacancies of Ag, V and O; interstitial Ag, V and O; the antisites O on Ag, O on V, Ag on O, V on O, V on Ag and Ag on V. Of the sites of O, only three were calculated. Net charges are in brackets, with any spin. With its electrons paired, each is taken at its usual charges, or, if it has none, at growing charges of both signs, up to one that is too great for it, and beyond 4 only as far as its ions' full charges lead. Unpaired electrons are tried where one of those states has a level for them. A listed state needn't be the defect's stable one anywhere in the gap, and at a high charge may include carriers that the host traps beside it. The supercell has 102 atoms, and its images lie 10.1 Å apart. There, at one mean-value k-point, away from Γ, VASP relaxed 116 defect structures with PBEsol, and then, with r²SCAN, each defect's best at each charge that it held. A relaxation stops, often at its first step in the second functional, once it is predicted to gain under 4 meV more in the first or 8 meV in the second, and that gain is counted. One that runs out of steps may have up to 50 meV left. The size correction (after Kumagai and Oba) uses a static permittivity of 10 to 51 by axis.", "A limit is the Fermi level at which the first of these native defects costs nothing, and says nothing of whether a dopant dissolves or is shallow.", "The remaining notes are on the crystal's structure and ground state.", "r²SCAN puts Cu's and Ag's filled d levels too high, so such a compound's gap is typically 0.8 to 1.5 eV too narrow, and can close."], "caution": "Some of these results are doubtful; see the notes after them.", "structure": {"cell": {"a": 15.271, "b": 3.542, "c": 9.449, "beta": 127.24}, "sites": [["Ag", "4i", 0.1172, 0, 0.7261], ["V", "4i", 0.1461, 0, 0.15], ["V", "4i", 0.3663, 0, 0.5776], ["O", "2a", 0, 0, 0], ["O", "4i", 0.1652, 0, 0.4092], ["O", "4i", 0.1782, 0, 0.0172], ["O", "4i", 0.3187, 0, 0.3584], ["O", "4i", 0.3465, 0, 0.7819], ["O", "4i", 0.5005, 0, 0.3119]], "relaxed_in": "r²SCAN", "starting_structure": "a measured one from the Crystallography Open Database"}, "values": {"host_band_gap_eV": 1.9, "p_type_limit_above_valence_band_eV": 1.04, "n_type_limit_below_conduction_band_eV": -0.43, "growth_for_these_limits": "the one that needs the least gas"}, "ground_state": {"method": "r²SCAN", "program": "our DFT code", "energy_above_hull_meV_per_atom": 4, "magnetic_order": "none"}, "notes_on_the_results": {"notes": ["Aligned by the mean electrostatic potential, HSE06's valence-band top lies 0.69 eV below r²SCAN's, and its conduction-band bottom 0.43 eV above r²SCAN's, whose gap is 0.78 eV with the supercell's settings. The chemical potentials are bounded by the crystal's competing phases, calculated in our DFT code with r²SCAN at 0 K, and by O₂ at 1000 K and 1 bar, with free energies from CODATA and the NIST-JANAF tables. Any lower form of its own formula is ignored. These energies put the crystal 4 meV per atom above its competing phases of other formulas, which is within the functional's error, so it is taken as level with them, which narrows the chemical potentials' range or fixes them.", "p-type limit: 1.04 eV, counted from the valence-band top into the gap. With the Fermi level there, interstitial V (5+) costs nothing. This is with chemical potentials, counted from the elements at 0 K, of 0.00 eV for Ag, −6.10 eV for V and −1.06 eV for O, in equilibrium with elemental Ag, solid AgV₃O₈ from the Materials Project and solid AgVO₃ from the Materials Project. By these energies the crystal can't form from O₂ at 1000 K and 1 bar (−1.10 eV for O), so the growth that needs the least of that gas is taken, whether or not it is the best. For p-type doping it is usually the worst.", "In that growth, with the Fermi level at the valence-band top, the formation energies, in the order in which the donors would pin it, are −5.20 eV for interstitial V (5+), −2.83 eV for Ag on O (3+), −1.50 eV for the O vacancy (2+), −0.73 eV for interstitial Ag (+), −4.78 eV for V on O (7+), −2.16 eV for V on Ag (4+), −0.16 eV for V on O (5+), 1.80 eV for O on Ag (2+, spin 3/2), 2.43 eV for O on Ag (+, spin 1) and 3.69 eV for Ag on O (+). For V on O (6+) there is only a rough estimate from PBEsol, by which it would pin the Fermi level later. Interstitial V (5+) has 5 O at 1.75 to 1.87 Å.", "n-type limit: −0.43 eV, counted from the conduction-band bottom into the gap, and so inside the band. Only with the Fermi level there would the Ag vacancy (−) cost nothing. This is in the same growth.", "In that growth, with the Fermi level at the conduction-band bottom, the formation energies, in the order in which the acceptors would pin it, are 0.43 eV for the Ag vacancy (−), 2.95 eV for Ag on V (4−), 1.72 eV for interstitial O (2−), 2.71 eV for O on Ag (3−), 3.60 eV for the V vacancy (3−, spin 1), 3.11 eV for Ag on V (2−), 3.16 eV for O on Ag (2−, spin 1/2), 3.39 eV for the V vacancy (2−, spin 1/2), 5.18 eV for O on V (3−), 5.02 eV for O on V (2−, spin 1/2), 2.75 eV for O on Ag (−), 3.09 eV for the V vacancy (−, spin 1), 3.63 eV for Ag on V (−, spin 1/2) and 5.24 eV for O on V (−). Where a defect costs more at a greater charge, by these energies it never takes that charge with the Fermi level in the gap. Around the Ag vacancy (−), its 5 nearest O (at first 2.31 to 2.39 Å away) move about 0.1 Å outwards.", "The O vacancy (3+), interstitial Ag (2+), O on Ag (3+), O on V (+), Ag on O (4+) and V on O (8+) are left out, since each doesn't hold that charge here, and takes electrons from the valence band or from distant atoms. Ag on O (2+), V on O (+), V on O (3+), the V vacancy (5−), the V vacancy (4−), O on V (5−), O on V (4−), Ag on O (−), Ag on V (3−) and V on O (−) are left out, since each doesn't hold that charge here, and gives electrons to the conduction band or to distant atoms. Whether a defect holds a charge was tested only in PBEsol or r²SCAN, so a state that is left out might be held with the Fermi level between r²SCAN's band edge and HSE06's. The n-type limit lies beyond r²SCAN's own band edge, so such a state could pin the Fermi level sooner. One of the runs for V on O (5+) gave no usable energy, so a cheaper form may have been missed."]}, "run_times": {"this_property": ["Our DFT code, r²SCAN single point (17 atoms, 48 k-points): 9 s on 4 vCPUs (AMD EPYC).", "Our DFT code, HSE06 single point with band energies (17 atoms, 81 k-points, bands at 8 k-points): 3.9 min on 16 vCPUs (AMD EPYC).", "Our DFT code, r²SCAN single point with band energies (17 atoms, 108 k-points, bands at 4 k-points): 21 s on 4 vCPUs (AMD EPYC).", "Our DFT code, r²SCAN DFPT Γ-point phonons, permittivity and Born charges with their ground state (17 atoms, 120 k-points, further k-points of its own for the field's response): 73 s on 16 vCPUs (AMD EPYC).", "pydefect, finite-size charge corrections, 149 runs: 2 to 5 s each on 4 vCPUs (AMD EPYC), summing to 7.6 min.", "Its runs, timed or not, include those on the perfect crystal, and any on an element, but not those behind its hull of competing phases."]}}